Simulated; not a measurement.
{"formula": "Cu2U3S7", "space_group": "P6_3", "property": "band gap", "method": {"name": "HSE06, without phonons or spin–orbit coupling", "program": "dft", "known_error": "We have no test on such magnets, and in our tests on four magnetic dioxides of actinides HSE06 missed the measured gap by 0.3 eV on average."}, "notes": ["The least direct gap is taken within one spin.", "Spin–orbit coupling, which is left out, splits a partly filled f shell, and may change this gap markedly.", "The remaining notes are on the crystal's structure and ground state.", "A partly filled 5f shell has several states in r²SCAN, and a calculation can end in one that is up to 0.1 eV per atom above the lowest, with another gap and another ranking of the magnetic orders.", "The ground state's moments on uranium are the spins alone, without the orbital moments that spin–orbit coupling brings. The real moments on uranium, and their order, may be quite different, or they may vanish.", "r²SCAN puts the filled 5f levels of uranium too high and the empty ones too low, so the real gap may be much wider than r²SCAN's.", "r²SCAN can choose the wrong magnetic order, or give one to a crystal that really has none."], "values": {"band_gap_eV": 1.28, "gap_type": "indirect", "valence_top_at": "Γ", "conduction_bottom_at": "K", "least_direct_gap_eV": 1.37, "least_direct_gap_at": "Γ", "band_gap_with_spin_orbit_eV": null}, "structure": {"cell": {"a": 9.772, "c": 5.745}, "sites": [["Cu", "2a", 0, 0, 0], ["Cu", "2b", "1/3", "2/3", 0.1509], ["U", "6c", 0.1506, 0.3803, 0.5374], ["S", "2b", "1/3", "2/3", 0.7573], ["S", "6c", 0.0852, 0.5695, 0.2888], ["S", "6c", 0.1067, 0.258, 0.0164]], "relaxed_in": "r²SCAN", "starting_structure": "a calculated one from the Materials Project"}, "ground_state": {"method": "r²SCAN", "program": "dft", "energy_above_hull_meV_per_atom": 0, "band_gap_eV": 0.43, "band_gap_with_spin_orbit_eV": 0.36, "magnetic_order": "ferromagnetic"}, "notes_on_the_results": {"notes": ["Both edges belong to the majority spin.", "HSE06 with spin–orbit coupling isn't set up here for magnets. The change that the coupling makes in r²SCAN would leave a gap of 1.20 eV, but what it does to this partly filled shell there needn't hold in HSE06."]}, "run_times": {"this_property": ["HSE06 single point with band energies, 2 runs (24 atoms, 36 k-points, bands at 6 k-points, spin-polarised): 13 to 17 min each on 32 vCPUs (AMD EPYC).", "PBEsol+U single point, 2 runs (24 atoms, 12 k-points, spin-polarised): 55 s to 5.4 min each on 4 vCPUs (AMD EPYC).", "PBEsol+U search for the lowest filling of the orbitals (24 atoms, 12 k-points, spin-polarised, light settings): 11 min on 4 vCPUs (AMD EPYC).", "Together these used 17 vCPU-hours."]}}